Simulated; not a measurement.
{"formula": "MgAu6Zn5", "space_group": "Immm", "property": "orbital make-up of the electronic states", "method": {"name": "r²SCAN, with Löwdin's projections of the states", "program": "our DFT code", "known_error": "In our tests on 61 crystals, our DFT code and VASP agreed within 0.05 eV on a centre and 1 point on a share nine times in ten, but another choice of orbitals often changes a share by 10 to 60% of itself, and typically moves a centre by 0.1 eV, or by 0.3 for an early metal's d and 0.7 for a metal's p."}, "notes": ["Our DFT code projects the states on free atoms' orbitals, made orthogonal by Löwdin's method, and our own script averages over energy, so counts and shares are approximate.", "A shell's centre is the mean energy of the middle 80% of its filled states, over all its element's atoms, and its marks are the means around their 10% and 90% points. Its count includes its share of the bonds, so a formally empty shell has one too.", "In our tests against measurement (in arXiv:1505.05245 and arXiv:2007.11150), r²SCAN put the d states of Zn and Cd 1.6 to 3.2 eV too high.", "Energies are from the Fermi level, and states are counted down to −12 eV, or −17 for Zn 3d. A shell may have gaps between its marks, so its centre is a mean and needn't be a level. Weight in a distant band can pull a mark far out, and the centre too.", "Densities of states are of both spins, and are converged to about 5%, except beside narrow peaks and in dips. Those at the Fermi level are averaged over about 0.1 eV, so beside a steep edge they take in its tail.", "These states are calculated without spin–orbit coupling, which would split Au 5d."], "caution": "Some of these results are doubtful; see the notes after them.", "structure": {"cell": {"a": 4.458, "b": 6.42, "c": 13.33}, "sites": [["Mg", "2a", 0, 0, 0], ["Au", "4h", 0, 0.2396, 0.5], ["Au", "8l", 0, 0.2549, 0.1709], ["Zn", "2d", 0.5, 0, 0.5], ["Zn", "4i", 0, 0, 0.3327], ["Zn", "4j", 0.5, 0, 0.1596]], "relaxed_in": "r²SCAN", "starting_structure": "a calculated one from the Alexandria database"}, "values": {"filled_shells": {"Au 5d": {"electrons_per_atom": 9.8, "centre_eV": -5.15, "lower_mark_eV": -7.0, "upper_mark_eV": -3.8}, "Zn 3d": {"electrons_per_atom": 10.0, "centre_eV": -7.91, "lower_mark_eV": -8.3, "upper_mark_eV": -6.8}}, "states_at_the_fermi_level_per_eV_per_atom": 0.22, "mean_states_per_eV_per_atom_in_ranges_from_the_fermi_level": {"−1.5 to 0 eV": 0.25, "−0.3 to 0 eV": 0.22, "0 to 0.3 eV": 0.23, "0 to 1.5 eV": 0.22}, "shares_at_the_fermi_level_percent": {"Au 5d": 11, "Zn 3d": 1, "the rest": 88}, "states_at_the_fermi_level_per_eV_per_atom_of_its_element": {"Au 5d": 0.049, "Zn 3d": 0.005}}, "ground_state": {"method": "r²SCAN", "program": "our DFT code", "energy_above_hull_meV_per_atom": 8, "magnetic_order": "none"}, "notes_on_the_results": {"notes": ["Within 1.5 eV of the Fermi level the density of states, per eV and atom and averaged over about 0.1 eV, is highest (0.28) at the lower end of that range. Within 1.5 eV of the Fermi level it is lowest (0.21) at −0.15 eV.", "The rest of the states lies in shells that aren't named, such as most elements' outer s, or in no orbital, as between the atoms. At the Fermi level it is so large that the named shells are a poor description. Most metals' empty p shells aren't projected on, so their neighbours' counts and shares take in part of that weight."]}, "run_times": {"this_property": ["Our DFT code, r²SCAN single point with density of states (12 atoms, 9×9×9 k-mesh, 16×16×16 k-mesh for the density of states): 87 s on 16 vCPUs (AMD EPYC)."]}}